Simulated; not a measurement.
{"formula": "Sr4Te2SeS", "space_group": "P2/m", "property": "spin–orbit splittings at the band edges", "method": {"name": "r²SCAN with spin–orbit coupling", "program": "dft", "known_error": "In our tests on 11 semiconductors with no atom heavier than tellurium, r²SCAN's split-off energies were typically 5% under the measured ones (in Carrier and Wei, arXiv:cond-mat/0403409), while its gaps are usually too narrow, and its spin splittings have had only one test against measurement (Sakano et al., arXiv:1205.3005)."}, "notes": ["The bands, and so the gap, were made self-consistent with spin–orbit coupling, with no atom moved.", "The crystal has an inversion, which with time reversal keeps every level twofold, so no band's spins are split.", "Coordinates of k are in the reciprocal axes of the conventional cell.", "The remaining notes are on the crystal's structure and ground state.", "The gap in r²SCAN+rVV10 is typically 20 to 30% too narrow, by our tests.", "With spin–orbit coupling a gap in r²SCAN+rVV10 is usually too narrow, so it needn't be nearer the real one than the gap without."], "caution": "Some of these results are doubtful; see the notes after them.", "values": {"r²SCAN_gap_without_the_coupling_eV": 2.08, "r²SCAN_gap_with_the_coupling_eV": 1.85, "valence_top_at": "Γ", "conduction_bottom_at": "zone-boundary point k = (0.5, 0.5, −0.5)", "valence_spin_splitting_meV": 0, "valence_spin_splitting_coefficient_α_eV_Å": 0, "conduction_spin_splitting_meV": 0, "conduction_spin_splitting_coefficient_α_eV_Å": 0}, "structure": {"cell": {"a": 7.82, "b": 4.514, "c": 7.861, "beta": 109.36}, "sites": [["Sr", "2m", 0.2478, 0, 0.7316], ["Sr", "2n", 0.2606, 0.5, 0.2706], ["Te", "1a", 0, 0, 0], ["Te", "1e", 0.5, 0.5, 0], ["Se", "1f", 0, 0.5, 0.5], ["S", "1g", 0.5, 0, 0.5]], "relaxed_in": "r²SCAN+rVV10", "starting_structure": "a calculated one from the Alexandria database"}, "ground_state": {"method": "r²SCAN+rVV10", "program": "dft", "energy_above_hull_meV_per_atom": 32, "magnetic_order": "none"}, "notes_on_the_results": {"notes": ["Without the coupling, the valence edge at Γ has three levels within 352 meV. With it, the second pair of levels there lies 242 meV lower than the first, and the third 773 meV lower. The closest fit to one threefold level has a split-off energy of 579 meV. That doesn't count as a value, since levels so far apart may be unrelated, and fit by chance.", "Without the coupling, the conduction edge isn't a threefold level that lies clear of the other bands, so it gets no split-off energy."]}, "run_times": {"this_property": ["r²SCAN single point, 2 runs (8 atoms): 7 s (32 k-points) and 14 s (128 k-points) on 4 vCPUs (AMD EPYC).", "r²SCAN single point with band energies, 2 runs (8 atoms, 32 k-points): 10 s (bands at 19 k-points) and 18 s (bands at 94 k-points) on 4 vCPUs (AMD EPYC).", "r²SCAN+SOC single point with band energies (8 atoms, 32 k-points, with a search for the band edges over many further k-points): 12 s on 16 vCPUs (AMD EPYC).", "Together these used 6.5 vCPU-minutes."]}}